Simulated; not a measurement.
{"formula": "SrHfSi3O9", "space_group": "P-6c2", "property": "Seebeck coefficient against doping and temperature", "of": {"carriers": "electrons"}, "method": {"name": "Boltzmann equation at a constant relaxation time, on r²SCAN's bands with spin–orbit coupling", "program": "The DFT code and BoltzTraP2 26.3.1", "known_error": "In our only tests with gaps over 1 eV in r²SCAN, on three oxides and TiCoSb, whose gaps reach 2.2 eV, it fell short of all 14 measured coefficients, typically by a third. Our checks add no k-points between the lines that a note describes, so a value can occasionally be off by several times what they show, above all where many bands cross near an edge, as in a supercell."}, "notes": ["Each mass is that of one parabolic band with as many electrons and the same conductivity or Seebeck coefficient.", "The values without an axis are for grains of all orientations side by side.", "While one sign of carrier conducts, the coefficient depends on how the relaxation time changes with energy, and not on its length. The second set of values has scattering in proportion to the density of states, which in doped crystals missed measurements by more, nearly always falling short, and sometimes had the wrong sign.", "The highest power factor is sought among the dopings of 10¹⁷ to 10²¹ per cm³ that give the coefficient the carriers' own sign, and leave the Fermi level within 0.5 eV of the gap.", "Doping only moves the Fermi level in the static crystal's bands, which is crude at 10²¹ per cm³. Phonon drag and polarons are left out, and whether the crystal can be so doped or so heated isn't calculated.", "The remaining notes are on the crystal's structure and ground state.", "The gap in r²SCAN is typically 20 to 30% too narrow, by our tests."], "structure": {"cell": {"a": 6.622, "c": 10.036}, "sites": [["Sr", "2a", 0, 0, 0], ["Hf", "2c", "1/3", "2/3", 0], ["Si", "6k", 0.4333, 0.052, 0.25], ["O", "6k", 0.419, 0.2912, 0.25], ["O", "12l", 0.0877, 0.394, 0.1157]], "relaxed_in": "r²SCAN", "starting_structure": "a guess, made by putting other elements into another crystal's structure, and relaxing or resizing it with learned potentials"}, "values": {"net_doping_per_cm3": [1e+18, 1e+19, 1e+20, 1e+21], "seebeck_coefficient_microvolt_per_K": {"300 K": [-410, -219, -71, null], "600 K": [-500, -304, -129, null], "900 K": [-554, -357, -171, -50]}, "seebeck_coefficient_with_scattering_by_density_of_states_microvolt_per_K": {"300 K": [-364, -177, null, null], "600 K": [-451, -256, -87, null], "900 K": [-500, -303, -120, 28]}, "seebeck_coefficient_by_axis_microvolt_per_K": {"a": {"300 K": [-409, -218, -71, null], "600 K": [-498, -302, -126, null], "900 K": [-548, -351, -164, -9]}, "c": {"300 K": [-411, null, null, null], "600 K": [-504, -308, -134, null], "900 K": [-564, -367, -185, null]}}, "conductivity_over_relaxation_time_1e18_per_ohm_m_s": {"300 K": [0.053, 0.52, 4.9, null], "600 K": [0.05, 0.5, 4.8, null], "900 K": [0.047, 0.47, 4.4, 25]}, "conductivity_over_relaxation_time_by_axis_1e18_per_ohm_m_s": {"a": {"300 K": [0.052, 0.52, 4.9, null], "600 K": [0.05, 0.49, 4.6, null], "900 K": [0.046, 0.46, 4.3, 19]}, "c": {"300 K": [0.053, null, 5.1, null], "600 K": [0.051, 0.51, 5.0, null], "900 K": [0.049, 0.49, 4.8, null]}}, "fermi_level_above_the_conduction_band_bottom_eV": {"300 K": [-0.06, 0.01, 0.14, null], "600 K": [-0.17, -0.05, 0.12, null], "900 K": [-0.31, -0.12, 0.09, 0.47]}, "conductivity_mass_in_electron_masses": {"300 K": [0.54, 0.54, 0.57, null], "600 K": [0.56, 0.56, 0.59, null], "900 K": [0.6, 0.6, 0.64, 1.1]}, "seebeck_mass_in_electron_masses": {"300 K": [0.52, 0.52, 0.53, null], "600 K": [0.53, 0.53, 0.53, null], "900 K": [0.53, 0.53, 0.54, 0.56]}, "highest_power_factor_over_relaxation_time_1e10_W_per_m_K2_s": {"300 K": 3.0, "600 K": 7.9, "900 K": 13}, "doping_at_that_power_factor_per_cm3": {"300 K": 3e+19, "600 K": 8e+19, "900 K": 1e+20}, "seebeck_coefficient_at_that_power_factor_microvolt_per_K": {"300 K": -137, "600 K": -141, "900 K": -150}, "gap_of_these_bands_eV": 5.4}, "ground_state": {"method": "r²SCAN", "program": "dft", "energy_above_hull_meV_per_atom": 2, "magnetic_order": "none"}, "notes_on_the_results": {"notes": ["The bands have a gap of 5.40 eV, against a gap of 5.40 eV without spin–orbit coupling.", "Within 0.3 eV of their bottom, the conduction bands have minima at Γ (one valley).", "The sums count the calculated bands' states within 1.2 eV of the band edges, with BoltzTraP2's limit on the Fermi function's argument (fd._FD_XMAX) set to 60. For the second set, our script finds the mean squared velocity at each energy in bins of 0.005 meV, on up to eight randomly shifted k-meshes.", "BoltzTraP2 interpolated the bands from 171 k-points that symmetry leaves distinct, and misses further points near the edges by about 1 meV. The crystal's lattice planes lie up to 10.0 Å apart, so each k-point near a band edge was put on a line of 16 across the zone, at right angles to those planes. As a check, the sums were repeated with lines of half as many, and with a Fourier series that is smoother from one line to the next, each time with other random shifts. That changes the given tables of Seebeck coefficients and conductivities by 5% or less, with a coefficient's size taken as at least 86 μV/K and at most 500. Any that it changes by over 5%, or doesn't give, is null, as is an axis's coefficient wherever its conductivity is. So is any mass or power factor that rests on one, or itself changes by over 10%, or whose best doping isn't settled.", "A Seebeck coefficient is also null where the Fermi level would lie over 0.5 eV beyond the gap, which wasn't calculated."]}, "run_times": {"this_property": ["r²SCAN+SOC single point with band energies, 2 runs (28 atoms, 48 k-points): 24 s (bands at 21 k-points) and 3.1 min (bands at 96 k-points) on 16 vCPUs.", "r²SCAN+SOC single point with band energies (28 atoms, 48 k-points, bands at 96 k-points): 1.8 min on 16 vCPUs (Intel Xeon).", "BoltzTraP2, band interpolation and Boltzmann transport, 3 runs (28 atoms, 36 bands): from 56 s (95 irreducible k-points) to 64 s (171 irreducible k-points) on 4 vCPUs (AMD EPYC), summing to 2.9 min.", "BoltzTraP2, band interpolation and search for valleys (28 atoms, 36 bands, 81 irreducible k-points): 2 s on 4 vCPUs (AMD EPYC).", "Together these used 96 vCPU-minutes."]}}